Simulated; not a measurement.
{"formula": "C7H14N4OS", "space_group": "P-1", "property": "refractive index and optical absorption", "method": {"name": "r²SCAN+rVV10 by independent particles, moved to HSE06's gap, without excitons, local fields, phonons or spin–orbit coupling", "program": "dft", "known_error": "In our tests on three crystals of molecules or rare-gas atoms the refractive index was 6 to 9% too high, partly because their relaxed cells are denser than the measured ones."}, "notes": ["Local fields, which are strong in a molecule or a molecular ion, would lower the index most along its bonds, and can halve the birefringence, though they hardly changed a carbonate's.", "The onsets rest on HSE06's gap, which is too narrow in such crystals, and leave out excitons, which lower a real edge and so take back much of that error, or reverse it. In our two tests, that gap lay 0.3 and 0.4 eV above the measured edge of absorption.", "Coordinates of k are in the reciprocal axes of the conventional cell.", "The remaining notes are on the crystal's structure and ground state.", "In a crystal of molecules, the gap in r²SCAN+rVV10 was typically 35 to 45% narrower than by G₀W₀ in our tests."], "structure": {"cell": {"a": 5.701, "b": 8.753, "c": 10.597, "alpha": 71.57, "beta": 75.76, "gamma": 85.81}, "sites": [["C", "2i", 0.0376, 0.2324, 0.2229], ["C", "2i", 0.0898, 0.7878, 0.0829], ["C", "2i", 0.1264, 0.284, 0.3243], ["C", "2i", 0.2643, 0.8563, 0.1383], ["C", "2i", 0.2896, 0.8776, 0.3604], ["C", "2i", 0.3398, 0.3881, 0.2789], ["C", "2i", 0.4364, 0.4369, 0.379], ["H", "2i", 0.0045, 0.7841, 0.331], ["H", "2i", 0.048, 0.8858, 0.7308], ["H", "2i", 0.0624, 0.6585, 0.1334], ["H", "2i", 0.0862, 0.1533, 0.9036], ["H", "2i", 0.0946, 0.6819, 0.819], ["H", "2i", 0.1652, 0.8073, 0.974], ["H", "2i", 0.1873, 0.2246, 0.1389], ["H", "2i", 0.2645, 0.8825, 0.5547], ["H", "2i", 0.2926, 0.9853, 0.0851], ["H", "2i", 0.3355, 0.541, 0.3999], ["H", "2i", 0.3478, 0.437, 0.9955], ["H", "2i", 0.4118, 0.3399, 0.4755], ["H", "2i", 0.3738, 0.5283, 0.6619], ["H", "2i", 0.4414, 0.799, 0.1223], ["O", "2i", 0.3737, 0.4632, 0.8947], ["N", "2i", 0.0241, 0.2477, 0.4535], ["N", "2i", 0.1726, 0.8313, 0.2841], ["N", "2i", 0.1788, 0.8432, 0.4964], ["N", "2i", 0.4269, 0.4364, 0.1483], ["S", "2i", 0.4411, 0.0274, 0.7008]], "relaxed_in": "r²SCAN+rVV10", "starting_structure": "a measured one from the Crystallography Open Database"}, "values": {"refractive_index_at_long_wavelengths": 1.8, "electronic_permittivity": 3.28, "refractive_index_at_589_nm": 1.87, "refractive_index_at_589_nm_by_polarisation": {"at 36° from b": 1.57, "at 32° from c": 1.76, "at 56° from a": 2.3}, "birefringence_at_long_wavelengths": 0.57, "birefringence_at_589_nm": 0.731, "abbe_number": 12, "onset_of_direct_absorption_at_1_per_μm_eV": 3.68, "onset_above_band_gap_eV": 0.04, "onset_of_direct_absorption_at_10_per_μm_eV": 3.74, "direct_absorption_at_589_nm_per_μm": 0, "efficiency_of_an_ideal_solar_cell_0.5_μm_thick_by_direct_absorption_percent": 0.6}, "ground_state": {"method": "r²SCAN+rVV10", "program": "dft", "energy_above_hull_meV_per_atom": 237, "magnetic_order": "none"}, "notes_on_the_results": {"notes": ["Every transition is moved up by 0.86 eV, which makes the least direct gap 3.68 eV, as in HSE06. The band gap in HSE06 is 3.64 eV, and without phonons nothing is absorbed between the two.", "The transition across r²SCAN+rVV10's least direct gap, at the zone-boundary point k = (0.5, 0.5, 0.5), is weak: its Kane energy 2|p|²/m is 0.41 eV, as a mean over polarisations. The first transition at that point whose mean Kane energy is 1 eV or more lies 0.09 eV higher. But absorption is strong just above that gap, so the transition across the least direct gap doesn't describe the edge.", "Some polarisation reaches 1 per μm at 3.68 eV, and at 3.81 eV all of them do, a spread of 0.13 eV. The first polarisation lies at 52° from a and the last at 25° from b, 81° apart.", "Up to 11 eV, the mean ε₂, smoothed by 0.1 eV, has 5 peaks, of which the lowest in energy and the most prominent are 10 at 3.9 eV, 0.87 at 6.3 eV, 1.0 at 7.3 eV and 1.6 at 8.3 eV.", "The mean indices, the absorption, its onsets and the efficiency are from n and k averaged over the three principal polarisations, whose permittivities are the eigenvalues of the complex tensor. The electronic permittivity is the mean of those eigenvalues in the static limit, and so needn't be the mean index squared.", "At photon energies where a polarisation has a negative ε₁ and an ε₂ under 0.05, it reflects light and hardly absorbs it, so its k counts as zero in the absorption, the onsets and the efficiency."]}, "run_times": {"this_property": ["HSE06 single point with band energies (54 atoms, 24 k-points, bands at 4 k-points): 37 s on 32 vCPUs (Intel Xeon).", "r²SCAN+rVV10 single point with independent-particle optics (54 atoms, 45 k-points, 197 bands, k·p interpolation between the k-points): 36 s on 16 vCPUs (Intel Xeon).", "r²SCAN+rVV10 single point with independent-particle optics (54 atoms, 45 k-points, 1 k-point for the optics, 74 empty bands): 26 s on 16 vCPUs (AMD EPYC).", "Together these used 36 vCPU-minutes."]}}